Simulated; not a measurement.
{"formula": "Sr6CaZr(BO3)6", "space_group": "R-3", "property": "large polarons", "method": {"name": "r²SCAN, by Fröhlich's model and Feynman's solution of it, from the band masses, the Born charges and the vibrations at Γ", "program": "dft", "known_error": "In our tests on six simple semiconductors and halides, the electrons' coupling lay within 20% of the value that follows from measurements in five (listed by Devreese, arXiv:cond-mat/0004497) and was half of it in CuCl (whose measured phonon we took from memory), and holes, edges of d or f bands and compounds of Pb, Bi or Po weren't tested."}, "notes": ["Masses are in electron masses, at the polar phonons' energy from each band edge, and α is the Fröhlich coupling. The model leaves out short-range forces, which can trap a carrier whatever its α.", "Here k is in the reciprocal vectors of the cell that is given.", "The remaining notes are on the crystal's structure and ground state.", "The gap in r²SCAN is typically 20 to 30% too narrow, by our tests."], "values": {"electron_frohlich_coupling": 8.68, "electron_polaron_binding_meV": null, "electron_polaron_mass_m_e": null, "hole_frohlich_coupling": null, "hole_polaron_binding_meV": null, "hole_polaron_mass_m_e": null, "mean_longitudinal_polar_phonon_meV": 54}, "structure": {"cell": {"a": 12.298, "c": 9.349}, "sites": [["Sr", "18f", 0.0365, 0.4664, 0.3133], ["Ca", "3a", 0, 0, 0], ["Zr", "3b", 0, 0, 0.5], ["B", "18f", 0.0598, 0.1968, 0.2371], ["O", "18f", 0.006, 0.264, 0.1906], ["O", "18f", 0.0353, 0.8673, 0.1531], ["O", "18f", 0.0449, 0.1601, 0.3819]], "relaxed_in": "r²SCAN", "starting_structure": "a calculated one from the Materials Cloud three-dimensional crystals database, as copied in the data set Massive Atomic Diversity"}, "ground_state": {"method": "r²SCAN", "program": "dft", "energy_above_hull_meV_per_atom": 0, "magnetic_order": "none"}, "notes_on_the_results": {"notes": ["ε∞ is 3.06 and ε₀ is 11.9, and 1/ε∞ − 1/ε₀, as a mean over directions, is 0.243. The longitudinal polar modes that screen most lie between 24 and 168 meV. One mean stands for them only roughly.", "Electrons, at Γ: the conductivity mass is 7.8, and α uses ⟨√m⟩² = 4.5. Summed over the polar modes, α is 8.68, and with a mean phonon of 54 meV the length √(ħ/2mω) is 4.0 Å. The polaron is bound by 588 meV, and its mass is 410. The polaron's binding and mass count as no value, since so strongly coupled a carrier may well trap itself and hop, which a large polaron's model doesn't describe. Many carriers would lie further from the edge than the band was followed, so the conductivity mass and the polaron's mass are rough.", "Holes, at a point near k = (0.67, −0.56, 0.17): the conductivity mass is 8.6, and α uses ⟨√m⟩² = 11. Summed over the polar modes, α is 13.54, and with a mean phonon of 54 meV the length √(ħ/2mω) is 2.6 Å. The polaron is bound by 1190 meV, and its mass is 6400. With the band's anisotropy, the coupling adds to the polaron's mass, to first order, as α = 17.84 would in a round band. By direction and band, the masses run from about 2.6 to 50 or more, so one mass stands for them only roughly. The polaron's binding and mass are unsure, since so strongly coupled a carrier may well trap itself and hop, which a large polaron's model doesn't describe. None of these numbers for the holes counts as a value, since in some directions their band turns back short of the energy at which its mass is fitted, so that the fitted masses jump from one direction to the next.", "Each band within 0.12 eV of an edge is calculated out to 0.4 Å⁻¹ from it, and interpolated smoothly between the calculated directions. The conductivity mass is from the carriers' mean squared speed in those bands, by Boltzmann's weights. Their kT is set to two fifths of the phonons' energy, so that a parabolic band's current would be carried at that energy.", "For the coupling and the range of masses, a band is taken as a parabola in each direction, which understates α and the polaron's mass where it flattens further out. Where it doesn't reach the phonons' energy, the parabola is fitted where it comes nearest to that, and is rough. In the coupling, a split-off band counts by its Boltzmann factor at 300 K, or is left out if it's over 0.04 eV away and flat in some direction. A polaron's mass is the conductivity mass times the factor that Feynman's whole solution gives for the ellipsoid that best fits its band."]}, "run_times": {"this_property": ["r²SCAN DFPT Γ-point phonons, permittivity and Born charges with their ground state (32 atoms, 3×3×3 k-mesh, further k-points of its own for the field's response): 59 s on 16 vCPUs (AMD EPYC).", "r²SCAN single point with band energies, 2 runs (32 atoms, 3×3×3 k-mesh): 17 s (bands at 77 k-points) and 35 s (bands at 393 k-points) on 16 vCPUs (AMD EPYC).", "r²SCAN single point with band energies (32 atoms, 3×3×3 k-mesh, bands at 1 k-point): 14 s on 4 vCPUs (AMD EPYC).", "Together these used 31 vCPU-minutes."]}}